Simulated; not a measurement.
{"material": "monolayer GaTe on VS₂", "family": "contacts to monolayer semiconductors", "design": {"channel": "GaTe", "contact": "VS2", "face": null}, "system": "monolayer GaTe on VS₂", "channel": "GaTe", "contact": "VS₂", "contact_structure": "1T", "contact_face": "(0001)", "method": "One unstrained sheet on a slab of the contact, relaxed in r²SCAN+rVV10 by our DFT code, with 0.1 eV of Gaussian smearing, from a structure that the learned potential PET-MAD had chosen and relaxed. The free sheet's HSE06 band edges, with spin–orbit shifts from r²SCAN in VASP, are placed by the electrostatic potential at the sheet's innermost atoms. The values are the cells' weighted mean.", "check_against_measurements": {"summary": "Against published spectra of 18 monolayers on clean conductors (such as those of Bruix et al.), hole barriers were 0.20 eV off (root mean square, and 0.64 at worst), and the change from one channel to another 0.13 eV off, while three monolayer transistors' electron barriers (Xing et al. and Liu et al.) were 0.16 to 0.63 eV under the calculated ones. The change from one contact to another is much less sure: in those spectra it was 0.23 eV off, no better than predicting no change (0.20), and in devices, mostly of thicker flakes that were calculated as one sheet, it was 0.34 eV off against 0.42, a gain that rests on one laboratory's series, with only 5 of 14 large calculated changes measured at half their size or more. One more measured contact gave no result, as its relaxation didn't settle. A later comparison, with one spectrum each of MoSSe, WSSe, PtTe₂, phosphorene, arsenene and PbI₂ (such as that of Sakano et al.), was worse: their hole barriers were 0.38 eV off (0.73 for phosphorene), and a change of channel 0.41 eV, against 0.73 for predicting none. Beyond those, only the dichalcogenides of Mo and W, PtSe₂, InSe and GaSe were compared. The other properties, the metallic compounds and most of the other contacts weren't.", "properties": {"electron barrier": {"bar": "missed, with an error of 0.23 eV in a change of contact in spectra, against 0.20 for predicting no change, though it met the bar in devices and, over all the spectra, for a change of channel", "least_change_taken_as_resolved": "0.45 eV"}, "hole barrier": {"bar": "missed, with an error of 0.23 eV in a change of contact in spectra, against 0.20 for predicting no change, though it met the bar in devices and, over all the spectra, for a change of channel", "least_change_taken_as_resolved": "0.45 eV"}}, "failed": {"a barrier's change between two contacts, against spectra": "an error in a change of 0.23 eV, against a bar of 0.40 and 0.20 for predicting no change, though it beat that against devices"}}, "limits": "This is an ideal, clean and static contact to an undoped sheet, unlike a metal that is evaporated straight onto one. The free sheet's edges are moved rigidly, which leaves out the contact's screening of the gap and the mixing of their states. Barriers read from transistors can be far lower. Only pure Fe, Co and Ni have spin, and no charge density wave is looked for, though a contact's free top layer can relax into one. The sheet can shift one thin slab's work function by up to about 0.3 eV.", "definitions": "The electron barrier is the sheet's conduction edge less the Fermi level, and the hole barrier the Fermi level less its valence edge. The spacing is between the two facing planes of atoms. The work of separation parts the two without letting either relax.", "free_sheet": {"structure": "GaSe type", "lattice_A": [4.064, 4.064], "ionisation_energy_eV": 5.626, "electron_affinity_eV": 3.504}, "values": {"electron_barrier_eV": 1.605, "hole_barrier_eV": 0.517, "work_function_of_slab_underside_eV": 5.671, "vacuum_level_change_on_adding_sheet_eV": -0.578, "rigid_work_of_separation_J_per_m2": 0.275, "spacing_between_outer_planes_A": 3.442}, "cells": [{"contact_thickness": "2 layers", "contact_strains": [-0.035, -0.035], "area_A2": 57.21, "weight": 0.112, "values": {"electron_barrier_eV": 1.55, "hole_barrier_eV": 0.572, "work_function_of_slab_underside_eV": 5.593, "vacuum_level_change_on_adding_sheet_eV": -0.552, "rigid_work_of_separation_J_per_m2": 0.265, "spacing_between_outer_planes_A": 3.509}, "largest_force_eV_per_A": 0.008, "structure_from_learned_potential": {"cell_A": [[8.128, 0.0, 0.0], [-4.064, 7.039, 0.0], [0.0, 0.0, 31.59]], "symbols": ["Ga", "Ga", "Te", "Te", "Ga", "Ga", "Te", "Te", "Ga", "Ga", "Te", "Te", "Ga", "Ga", "Te", "Te", "S", "S", "S", "S", "S", "S", "S", "V", "V", "V", "V", "V", "V", "V", "S", "S", "S", "S", "S", "S", "S", "S", "S", "S", "S", "S", "S", "S", "V", "V", "V", "V", "V", "V", "V", "S", "S", "S", "S", "S", "S", "S"], "positions_A": [[4.078, 7.002, 23.336], [4.078, 7.001, 20.915], [4.072, 9.356, 24.589], [4.066, 9.332, 19.637], [2.041, 10.529, 23.306], [2.036, 10.528, 20.874], [2.059, 12.872, 24.588], [2.046, 12.889, 19.638], [8.153, 7.007, 23.306], [8.159, 7.009, 20.874], [8.145, 9.349, 24.59], [8.146, 9.348, 19.598], [6.11, 10.511, 23.307], [6.112, 10.503, 20.876], [6.108, 12.857, 24.59], [6.133, 12.856, 19.636], [0.0, 0.004, 16.164], [2.899, 1.002, 16.162], [0.59, 3.032, 16.14], [-1.738, 5.019, 16.138], [5.813, 2.017, 16.162], [3.479, 4.033, 16.163], [1.147, 6.043, 16.14], [1.165, 1.34, 14.668], [4.064, 2.35, 14.682], [1.746, 4.369, 14.652], [-0.587, 6.373, 14.649], [-1.157, 3.351, 14.65], [4.638, 5.366, 14.666], [6.389, 0.346, 14.667], [-0.576, 1.678, 13.175], [2.328, 2.685, 13.183], [0.001, 4.698, 13.166], [-2.327, 6.709, 13.175], [5.221, 3.69, 13.182], [2.905, 5.709, 13.175], [4.645, 0.682, 13.183], [0.0, 0.0, 9.978], [2.903, 1.006, 9.978], [0.58, 3.017, 9.978], [-1.742, 5.028, 9.978], [5.806, 2.011, 9.978], [3.483, 4.022, 9.978], [1.161, 6.033, 9.978], [1.161, 1.341, 8.492], [4.064, 2.346, 8.492], [1.742, 4.357, 8.492], [-0.581, 6.368, 8.492], [-1.161, 3.352, 8.492], [4.644, 5.363, 8.492], [6.386, 0.335, 8.492], [-0.58, 1.676, 7.0], [2.322, 2.681, 7.0], [0.0, 4.692, 7.0], [-2.322, 6.704, 7.0], [5.225, 3.687, 7.0], [2.903, 5.698, 7.0], [4.644, 0.67, 7.0]]}, "structure_after_dft": {"cell_A": [[8.128, 0.0, 0.0], [-4.064, 7.039, 0.0], [0.0, 0.0, 31.59]], "symbols": ["Ga", "Ga", "Te", "Te", "Ga", "Ga", "Te", "Te", "Ga", "Ga", "Te", "Te", "Ga", "Ga", "Te", "Te", "S", "S", "S", "S", "S", "S", "S", "V", "V", "V", "V", "V", "V", "V", "S", "S", "S", "S", "S", "S", "S", "S", "S", "S", "S", "S", "S", "S", "V", "V", "V", "V", "V", "V", "V", "S", "S", "S", "S", "S", "S", "S"], "positions_A": [[4.077, 6.999, 23.279], [4.077, 6.999, 20.856], [4.073, 9.35, 24.525], [4.064, 9.335, 19.586], [2.042, 10.523, 23.26], [2.037, 10.526, 20.831], [2.053, 12.868, 24.524], [2.045, 12.883, 19.589], [8.149, 7.002, 23.26], [8.155, 7.005, 20.831], [8.142, 9.346, 24.523], [8.142, 9.347, 19.565], [6.108, 10.512, 23.26], [6.108, 10.506, 20.831], [6.108, 12.858, 24.525], [6.125, 12.857, 19.586], [0.001, 0.002, 16.079], [2.898, 1.004, 16.087], [0.596, 3.029, 16.057], [-1.741, 5.012, 16.055], [5.811, 2.012, 16.085], [3.483, 4.029, 16.088], [1.146, 6.046, 16.057], [1.179, 1.333, 14.582], [4.061, 2.346, 14.581], [1.76, 4.407, 14.573], [-0.627, 6.367, 14.571], [-1.129, 3.319, 14.572], [4.625, 5.347, 14.581], [6.389, 0.361, 14.583], [-0.57, 1.672, 13.084], [2.327, 2.686, 13.105], [0.001, 4.696, 13.093], [-2.332, 6.7, 13.086], [5.225, 3.683, 13.104], [2.904, 5.711, 13.085], [4.642, 0.677, 13.104], [0.0, 0.0, 10.1], [2.903, 1.006, 10.1], [0.58, 3.017, 10.1], [-1.742, 5.028, 10.1], [5.806, 2.011, 10.1], [3.483, 4.022, 10.1], [1.161, 6.033, 10.1], [1.161, 1.341, 8.62], [4.064, 2.346, 8.62], [1.742, 4.357, 8.62], [-0.581, 6.368, 8.62], [-1.161, 3.352, 8.62], [4.644, 5.363, 8.62], [6.386, 0.335, 8.62], [-0.58, 1.676, 7.121], [2.322, 2.681, 7.121], [0.0, 4.692, 7.121], [-2.322, 6.704, 7.121], [5.225, 3.687, 7.121], [2.903, 5.698, 7.121], [4.644, 0.67, 7.121]]}}, {"contact_thickness": "2 layers", "contact_strains": [0.0044, 0.0044], "area_A2": 185.93, "weight": 0.888, "values": {"electron_barrier_eV": 1.612, "hole_barrier_eV": 0.511, "work_function_of_slab_underside_eV": 5.681, "vacuum_level_change_on_adding_sheet_eV": -0.581, "rigid_work_of_separation_J_per_m2": 0.276, "spacing_between_outer_planes_A": 3.434}, "largest_force_eV_per_A": 0.085, "structure_from_learned_potential": {"cell_A": [[-4.064, 14.078, 0.0], [-10.16, -10.558, 0.0], [0.0, 0.0, 31.285]], "symbols": ["Ga", "Ga", "Te", "Te", "Ga", "Ga", "Te", "Te", "Ga", "Ga", "Te", "Te", "Ga", "Ga", "Te", "Te", "Ga", "Ga", "Te", "Te", "Ga", "Ga", "Te", "Te", "Ga", "Ga", "Te", "Te", "Ga", "Ga", "Te", "Te", "Ga", "Ga", "Te", "Te", "Ga", "Ga", "Te", "Te", "Ga", "Ga", "Te", "Te", "Ga", "Ga", "Te", "Te", "Ga", "Ga", "Te", "Te", "S", "S", "S", "S", "S", "S", "S", "S", "S", "S", "S", "S", "S", "S", "S", "S", "S", "S", "S", "S", "S", "V", "V", "V", "V", "V", "V", "V", "V", "V", "V", "V", "V", "V", "V", "V", "V", "V", "V", "V", "V", "V", "S", "S", "S", "S", "S", "S", "S", "S", "S", "S", "S", "S", "S", "S", "S", "S", "S", "S", "S", "S", "S", "S", "S", "S", "S", "S", "S", "S", "S", "S", "S", "S", "S", "S", "S", "S", "S", "S", "S", "S", "S", "S", "V", "V", "V", "V", "V", "V", "V", "V", "V", "V", "V", "V", "V", "V", "V", "V", "V", "V", "V", "V", "V", "S", "S", "S", "S", "S", "S", "S", "S", "S", "S", "S", "S", "S", "S", "S", "S", "S", "S", "S", "S", "S"], "positions_A": [[-12.898, 1.428, 23.003], [-12.895, 1.424, 20.576], [-12.901, 3.774, 24.278], [-12.883, 3.768, 19.309], [-14.924, 4.95, 22.987], [-14.919, 4.948, 20.557], [-14.929, 7.29, 24.275], [-14.918, 7.299, 19.303], [-16.957, 8.465, 22.997], [-16.952, 8.468, 20.568], [-16.959, 10.809, 24.277], [-16.962, 10.814, 19.314], [-10.867, 4.946, 23.007], [-10.865, 4.944, 20.579], [-10.864, 7.291, 24.284], [-10.863, 7.285, 19.313], [-12.895, 8.463, 23.004], [-12.894, 8.461, 20.576], [-12.892, 10.813, 24.272], [-12.91, 10.795, 19.301], [-14.928, 11.983, 23.0], [-14.931, 11.981, 20.571], [-14.927, 14.33, 24.274], [-14.939, 14.324, 19.308], [-8.831, 8.456, 23.003], [-8.83, 8.453, 20.574], [-8.833, 10.813, 24.258], [-8.829, 10.787, 19.304], [-10.867, 11.977, 22.976], [-10.871, 11.971, 20.546], [-10.862, 14.328, 24.241], [-10.88, 14.324, 19.299], [-12.904, 15.506, 22.986], [-12.907, 15.506, 20.557], [-12.897, 17.844, 24.275], [-12.905, 17.858, 19.306], [-4.773, 8.46, 23.007], [-4.772, 8.458, 20.578], [-4.773, 10.812, 24.271], [-4.753, 10.797, 19.314], [-6.8, 11.981, 22.981], [-6.797, 11.975, 20.552], [-6.805, 14.332, 24.245], [-6.783, 14.326, 19.299], [-8.834, 15.503, 22.962], [-8.833, 15.505, 20.532], [-8.834, 17.842, 24.253], [-8.832, 17.872, 19.309], [-10.872, 19.025, 22.996], [-10.872, 19.03, 20.567], [-10.865, 21.364, 24.285], [-10.862, 21.37, 19.303], [-0.046, 0.009, 15.892], [-1.486, 2.828, 15.87], [-3.227, 0.178, 15.771], [-4.939, -2.46, 15.813], [-6.672, -5.154, 15.93], [-8.437, -7.872, 15.957], [-2.91, 5.674, 15.913], [-4.647, 2.981, 15.807], [-6.36, 0.348, 15.767], [-8.094, -2.304, 15.866], [-9.869, -5.018, 15.935], [-4.37, 8.556, 15.941], [-6.091, 5.843, 15.912], [-7.805, 3.164, 15.866], [-9.54, 0.519, 15.883], [-11.305, -2.164, 15.937], [-5.846, 11.433, 15.867], [-7.559, 8.746, 15.92], [-9.28, 6.036, 15.958], [-11.025, 3.354, 15.944], [-12.784, 0.692, 15.934], [-1.544, 1.009, 14.38], [-2.999, 3.875, 14.406], [-4.743, 1.185, 14.294], [-6.494, -1.504, 14.34], [-8.237, -4.183, 14.47], [-9.969, -6.864, 14.483], [-4.45, 6.719, 14.475], [-6.193, 4.044, 14.403], [-7.944, 1.348, 14.372], [-9.694, -1.337, 14.446], [-11.424, -4.011, 14.484], [-5.895, 9.554, 14.461], [-7.645, 6.883, 14.493], [-9.387, 4.2, 14.487], [-11.132, 1.51, 14.478], [-12.872, -1.17, 14.494], [-3.283, -1.676, 14.344], [-5.034, -4.352, 14.443], [-6.777, -7.032, 14.52], [-12.577, 4.359, 14.498], [-4.152, 12.232, 14.448], [-1.612, -0.841, 12.95], [-3.069, 2.043, 12.921], [-4.839, -0.68, 12.888], [-6.594, -3.382, 12.978], [-8.313, -6.036, 13.05], [-10.027, -8.695, 13.013], [-4.545, 4.898, 12.987], [-6.312, 2.216, 12.918], [-8.068, -0.499, 12.946], [-9.783, -3.186, 13.024], [-1.331, 4.716, 13.016], [-6.004, 7.711, 13.034], [-7.765, 5.058, 13.02], [-9.515, 2.378, 13.005], [-11.243, -0.324, 13.03], [-2.804, 7.556, 13.042], [-3.382, -3.551, 12.976], [-9.203, 7.864, 13.044], [-10.937, 5.214, 13.061], [-12.666, 2.531, 13.033], [-4.247, 10.385, 13.025], [0.0, 0.0, 9.895], [-1.451, 2.849, 9.895], [-3.193, 0.168, 9.895], [-4.935, -2.514, 9.895], [-6.676, -5.195, 9.895], [-8.418, -7.877, 9.895], [-2.903, 5.698, 9.895], [-4.644, 3.017, 9.895], [-6.386, 0.335, 9.895], [-8.128, -2.346, 9.895], [-9.869, -5.028, 9.895], [-4.354, 8.547, 9.895], [-6.096, 5.866, 9.895], [-7.837, 3.184, 9.895], [-9.579, 0.503, 9.895], [-11.321, -2.179, 9.895], [-5.806, 11.396, 9.895], [-7.547, 8.715, 9.895], [-9.289, 6.033, 9.895], [-11.03, 3.352, 9.895], [-12.772, 0.67, 9.895], [-1.548, 1.006, 8.45], [-3.0, 3.855, 8.45], [-4.741, 1.173, 8.45], [-6.483, -1.508, 8.45], [-8.224, -4.19, 8.45], [-9.966, -6.871, 8.45], [-4.451, 6.704, 8.45], [-6.192, 4.022, 8.45], [-7.934, 1.341, 8.45], [-9.676, -1.341, 8.45], [-11.418, -4.022, 8.45], [-5.902, 9.553, 8.45], [-7.644, 6.871, 8.45], [-9.386, 4.19, 8.45], [-11.127, 1.508, 8.45], [-12.869, -1.173, 8.45], [-3.29, -1.676, 8.45], [-5.031, -4.357, 8.45], [-6.773, -7.039, 8.45], [-12.579, 4.357, 8.45], [-4.161, 12.234, 8.45], [-1.645, -0.838, 7.0], [-3.096, 2.011, 7.0], [-4.838, -0.67, 7.0], [-6.58, -3.352, 7.0], [-8.321, -6.033, 7.0], [-10.063, -8.715, 7.0], [-4.548, 4.86, 7.0], [-6.289, 2.179, 7.0], [-8.031, -0.503, 7.0], [-9.773, -3.184, 7.0], [-1.355, 4.692, 7.0], [-5.999, 7.709, 7.0], [-7.741, 5.028, 7.0], [-9.482, 2.346, 7.0], [-11.224, -0.335, 7.0], [-2.806, 7.542, 7.0], [-3.386, -3.519, 7.0], [-9.192, 7.877, 7.0], [-10.934, 5.195, 7.0], [-12.675, 2.514, 7.0], [-4.257, 10.391, 7.0]]}, "structure_after_dft": {"cell_A": [[-4.064, 14.078, 0.0], [-10.16, -10.558, 0.0], [0.0, 0.0, 31.285]], "symbols": ["Ga", "Ga", "Te", "Te", "Ga", "Ga", "Te", "Te", "Ga", "Ga", "Te", "Te", "Ga", "Ga", "Te", "Te", "Ga", "Ga", "Te", "Te", "Ga", "Ga", "Te", "Te", "Ga", "Ga", "Te", "Te", "Ga", "Ga", "Te", "Te", "Ga", "Ga", "Te", "Te", "Ga", "Ga", "Te", "Te", "Ga", "Ga", "Te", "Te", "Ga", "Ga", "Te", "Te", "Ga", "Ga", "Te", "Te", "S", "S", "S", "S", "S", "S", "S", "S", "S", "S", "S", "S", "S", "S", "S", "S", "S", "S", "S", "S", "S", "V", "V", "V", "V", "V", "V", "V", "V", "V", "V", "V", "V", "V", "V", "V", "V", "V", "V", "V", "V", "V", "S", "S", "S", "S", "S", "S", "S", "S", "S", "S", "S", "S", "S", "S", "S", "S", "S", "S", "S", "S", "S", "S", "S", "S", "S", "S", "S", "S", "S", "S", "S", "S", "S", "S", "S", "S", "S", "S", "S", "S", "S", "S", "V", "V", "V", "V", "V", "V", "V", "V", "V", "V", "V", "V", "V", "V", "V", "V", "V", "V", "V", "V", "V", "S", "S", "S", "S", "S", "S", "S", "S", "S", "S", "S", "S", "S", "S", "S", "S", "S", "S", "S", "S", "S"], "positions_A": [[-12.899, 1.426, 22.957], [-12.899, 1.425, 20.529], [-12.898, 3.771, 24.216], [-12.886, 3.766, 19.261], [-14.922, 4.945, 22.945], [-14.914, 4.946, 20.517], [-14.932, 7.289, 24.208], [-14.92, 7.296, 19.264], [-16.96, 8.463, 22.944], [-16.958, 8.466, 20.514], [-16.961, 10.805, 24.211], [-16.965, 10.815, 19.266], [-10.866, 4.944, 22.955], [-10.865, 4.947, 20.526], [-10.869, 7.286, 24.226], [-10.868, 7.286, 19.263], [-12.894, 8.46, 22.957], [-12.892, 8.459, 20.529], [-12.9, 10.808, 24.216], [-12.908, 10.798, 19.265], [-14.93, 11.981, 22.953], [-14.933, 11.982, 20.524], [-14.932, 14.327, 24.215], [-14.941, 14.326, 19.267], [-8.838, 8.454, 22.962], [-8.842, 8.447, 20.535], [-8.832, 10.807, 24.211], [-8.835, 10.79, 19.279], [-10.868, 11.973, 22.952], [-10.874, 11.966, 20.525], [-10.864, 14.33, 24.191], [-10.879, 14.324, 19.296], [-12.907, 15.507, 22.952], [-12.918, 15.511, 20.525], [-12.897, 17.849, 24.216], [-12.904, 17.854, 19.26], [-4.771, 8.46, 22.957], [-4.771, 8.46, 20.53], [-4.771, 10.808, 24.214], [-4.761, 10.8, 19.268], [-6.8, 11.976, 22.948], [-6.796, 11.97, 20.519], [-6.8, 14.329, 24.195], [-6.788, 14.324, 19.273], [-8.83, 15.507, 22.937], [-8.828, 15.512, 20.508], [-8.832, 17.847, 24.204], [-8.834, 17.862, 19.252], [-10.868, 19.018, 22.949], [-10.868, 19.02, 20.52], [-10.865, 21.361, 24.215], [-10.87, 21.37, 19.275], [-0.03, 0.047, 15.845], [-1.534, 2.801, 15.837], [-3.278, 0.175, 15.739], [-4.896, -2.454, 15.795], [-6.678, -5.18, 15.801], [-8.498, -7.902, 15.924], [-2.858, 5.703, 15.879], [-4.65, 2.978, 15.703], [-6.431, 0.324, 15.77], [-8.098, -2.27, 15.819], [-9.804, -5.03, 15.852], [-4.428, 8.522, 15.93], [-6.091, 5.891, 15.864], [-7.76, 3.164, 15.79], [-9.594, 0.493, 15.843], [-11.356, -2.164, 15.873], [-5.773, 11.408, 15.798], [-7.619, 8.714, 15.885], [-9.336, 6.034, 15.879], [-10.98, 3.376, 15.894], [-12.773, 0.674, 15.809], [-1.796, 1.05, 14.29], [-2.937, 4.005, 14.39], [-4.987, 1.052, 14.219], [-6.419, -1.535, 14.325], [-8.043, -3.994, 14.445], [-10.074, -7.077, 14.38], [-4.39, 6.688, 14.433], [-6.003, 4.23, 14.418], [-8.041, 1.14, 14.295], [-9.918, -1.291, 14.355], [-11.183, -4.036, 14.483], [-6.021, 9.349, 14.39], [-7.887, 6.924, 14.381], [-9.159, 4.189, 14.462], [-11.063, 1.652, 14.427], [-13.119, -1.306, 14.393], [-3.058, -1.695, 14.384], [-4.986, -4.23, 14.395], [-7.027, -7.159, 14.389], [-12.522, 4.328, 14.44], [-3.969, 12.42, 14.45], [-1.582, -0.834, 12.909], [-3.162, 2.045, 12.893], [-4.834, -0.721, 12.857], [-6.548, -3.351, 12.88], [-8.363, -6.041, 13.021], [-10.092, -8.755, 12.942], [-4.494, 4.919, 12.897], [-6.349, 2.204, 12.92], [-8.109, -0.557, 12.889], [-9.746, -3.176, 12.964], [-1.3, 4.722, 12.959], [-6.051, 7.659, 12.969], [-7.715, 5.056, 12.955], [-9.469, 2.379, 12.94], [-11.322, -0.322, 12.983], [-2.802, 7.516, 12.987], [-3.343, -3.538, 12.933], [-9.28, 7.873, 12.98], [-10.937, 5.171, 12.99], [-12.622, 2.55, 12.925], [-4.292, 10.38, 13.032], [0.0, 0.0, 9.976], [-1.451, 2.849, 9.976], [-3.193, 0.168, 9.976], [-4.935, -2.514, 9.976], [-6.676, -5.195, 9.976], [-8.418, -7.877, 9.976], [-2.903, 5.698, 9.976], [-4.644, 3.017, 9.976], [-6.386, 0.335, 9.976], [-8.128, -2.346, 9.976], [-9.869, -5.028, 9.976], [-4.354, 8.547, 9.976], [-6.096, 5.866, 9.976], [-7.837, 3.184, 9.976], [-9.579, 0.503, 9.976], [-11.321, -2.179, 9.976], [-5.806, 11.396, 9.976], [-7.547, 8.715, 9.976], [-9.289, 6.033, 9.976], [-11.03, 3.352, 9.976], [-12.772, 0.67, 9.976], [-1.548, 1.006, 8.538], [-3.0, 3.855, 8.538], [-4.741, 1.173, 8.538], [-6.483, -1.508, 8.538], [-8.224, -4.19, 8.538], [-9.966, -6.871, 8.538], [-4.451, 6.704, 8.538], [-6.192, 4.022, 8.538], [-7.934, 1.341, 8.538], [-9.676, -1.341, 8.538], [-11.418, -4.022, 8.538], [-5.902, 9.553, 8.538], [-7.644, 6.871, 8.538], [-9.386, 4.19, 8.538], [-11.127, 1.508, 8.538], [-12.869, -1.173, 8.538], [-3.29, -1.676, 8.538], [-5.031, -4.357, 8.538], [-6.773, -7.039, 8.538], [-12.579, 4.357, 8.538], [-4.161, 12.234, 8.538], [-1.645, -0.838, 7.088], [-3.096, 2.011, 7.088], [-4.838, -0.67, 7.088], [-6.58, -3.352, 7.088], [-8.321, -6.033, 7.088], [-10.063, -8.715, 7.088], [-4.548, 4.86, 7.088], [-6.289, 2.179, 7.088], [-8.031, -0.503, 7.088], [-9.773, -3.184, 7.088], [-1.355, 4.692, 7.088], [-5.999, 7.709, 7.088], [-7.741, 5.028, 7.088], [-9.482, 2.346, 7.088], [-11.224, -0.335, 7.088], [-2.806, 7.542, 7.088], [-3.386, -3.519, 7.088], [-9.192, 7.877, 7.088], [-10.934, 5.195, 7.088], [-12.675, 2.514, 7.088], [-4.257, 10.391, 7.088]]}}], "notes_on_the_results": {"notes": ["in the second cell, the contact's top layer has distorted, by up to 0.32 Å, as in a charge density wave that fits this cell or by the sheet's pull, while the slab's bottom was held flat, so the barriers and the step in the vacuum level include any change that this makes in the contact"]}, "run_times": ["starting structure from the learned potential PET-MAD, 2 runs (58 to 178 atoms): 30 to 78 s each on 16 vCPUs (AMD EPYC).", "r²SCAN+rVV10 relaxation in our DFT code (58 atoms): 420 s on 16 vCPUs (AMD EPYC).", "r²SCAN+rVV10 single point in our DFT code (58 atoms): 186 s on 16 vCPUs (Intel Xeon).", "r²SCAN+rVV10 single points on the whole and its two parts in our DFT code (58 atoms): 111 s on 16 vCPUs (Intel Xeon).", "r²SCAN+rVV10 relaxation in our DFT code (178 atoms): 5,414 s on 60 vCPUs (Intel Xeon).", "r²SCAN+rVV10 single point in our DFT code (178 atoms): 246 s on 60 vCPUs (AMD EPYC).", "r²SCAN+rVV10 single points on the whole and its two parts in our DFT code (178 atoms): 824 s on 60 vCPUs (Intel Xeon)."]}